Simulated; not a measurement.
{"formula": "Na3Mg(CO3)(PO4)", "space_group": "P2_1/m", "property": "infrared spectrum", "method": {"name": "r²SCAN, from the harmonic vibrations at Γ and the Born charges", "program": "dft", "known_error": "In our tests of r²SCAN on 200 measured infrared and Raman lines of 41 crystals, half of the frequencies were within 1.6% and nine in ten within 7%, soft ones worst, but no intensity was compared with a measurement."}, "notes": ["By symmetry, the optical modes are 24Ag + 15Bg, seen in Raman spectra alone; and 14Au + 22Bu, seen in infrared spectra alone.", "Only a few kinds of bond are examined in naming a mode's motion, so it may also stretch others.", "The lines are at their harmonic, transverse frequencies. Stability away from Γ wasn't calculated. Intensities are areas, averaged over directions and for a mole of the formula as it's written. A relative one has the largest as 100, and is null where symmetry forbids the line. Brackets give the direction of the field that is absorbed. Only the main shares of the kinetic energy are given.", "The remaining notes are on the crystal's structure and ground state.", "The gap in r²SCAN is typically 20 to 30% too narrow, by our tests."], "caution": "Some of these results are doubtful; see the notes after them.", "structure": {"cell": {"a": 5.126, "b": 6.606, "c": 8.805, "beta": 90.31}, "sites": [["Na", "2e", 0.2367, 0.25, 0.0815], ["Na", "4f", 0.2517, 0.505, 0.7349], ["Mg", "2e", 0.7834, 0.25, 0.6467], ["C", "2e", 0.7313, 0.25, 0.936], ["P", "2e", 0.2939, 0.25, 0.415], ["O", "2e", 0.1503, 0.25, 0.5674], ["O", "2e", 0.5268, 0.25, 0.8499], ["O", "2e", 0.5914, 0.25, 0.4467], ["O", "2e", 0.7104, 0.25, 0.0812], ["O", "2e", 0.9576, 0.25, 0.8728], ["O", "4f", 0.2231, 0.0623, 0.3189]], "relaxed_in": "r²SCAN", "starting_structure": "a calculated one from the Materials Project"}, "values": {"infrared_active_lines": 36, "strongest_line_cm-1": 1427, "its_intensity_km_per_mol": 1000, "total_intensity_km_per_mol": 6581, "highest_polar_longitudinal_frequency_cm-1": 1595, "lines": [{"frequency_cm-1": 67, "symmetry": "Bg", "relative_intensity": null, "raman_active": true, "kinetic_energy": "Na 68%, O 27%"}, {"frequency_cm-1": 99, "symmetry": "Ag", "relative_intensity": null, "raman_active": true, "kinetic_energy": "O 61%, Na 24%", "motion": "shifts CO₃ groups"}, {"frequency_cm-1": 102, "symmetry": "Bg", "relative_intensity": null, "raman_active": true, "kinetic_energy": "O 83%", "motion": "turns PO₄ groups"}, {"frequency_cm-1": 104, "symmetry": "Au (∥ b)", "relative_intensity": 4, "raman_active": false, "kinetic_energy": "Na 85%"}, {"frequency_cm-1": 119, "symmetry": "Bg", "relative_intensity": null, "raman_active": true, "kinetic_energy": "Na 47%, O 41%"}, {"frequency_cm-1": 126, "symmetry": "Bu (⊥ b)", "relative_intensity": 0, "raman_active": false, "kinetic_energy": "O 59%, Na 18%"}, {"frequency_cm-1": 133, "symmetry": "Au (∥ b)", "relative_intensity": 0, "raman_active": false, "kinetic_energy": "Na 65%, O 30%"}, {"frequency_cm-1": 134, "symmetry": "Ag", "relative_intensity": null, "raman_active": true, "kinetic_energy": "Na 70%, O 19%"}, {"frequency_cm-1": 137, "symmetry": "Ag", "relative_intensity": null, "raman_active": true, "kinetic_energy": "O 50%, Na 32%"}, {"frequency_cm-1": 150, "symmetry": "Au (∥ b)", "relative_intensity": 4, "raman_active": false, "kinetic_energy": "Na 82%, O 16%"}, {"frequency_cm-1": 153, "symmetry": "Ag", "relative_intensity": null, "raman_active": true, "kinetic_energy": "O 62%, Na 20%"}, {"frequency_cm-1": 153, "symmetry": "Bg", "relative_intensity": null, "raman_active": true, "kinetic_energy": "Na 78%"}, {"frequency_cm-1": 156, "symmetry": "Bg", "relative_intensity": null, "raman_active": true, "kinetic_energy": "Na 58%, O 36%"}, {"frequency_cm-1": 163, "symmetry": "Bg", "relative_intensity": null, "raman_active": true, "kinetic_energy": "O 53%, Na 38%"}, {"frequency_cm-1": 164, "symmetry": "Ag", "relative_intensity": null, "raman_active": true, "kinetic_energy": "Na 52%, O 32%"}, {"frequency_cm-1": 165, "symmetry": "Bu (⊥ b)", "relative_intensity": 26, "raman_active": false, "kinetic_energy": "Na 72%, O 24%"}, {"frequency_cm-1": 169, "symmetry": "Au (∥ b)", "relative_intensity": 0, "raman_active": false, "kinetic_energy": "O 68%, Na 32%"}, {"frequency_cm-1": 173, "symmetry": "Bu (⊥ b)", "relative_intensity": 5, "raman_active": false, "kinetic_energy": "O 60%, Na 36%"}, {"frequency_cm-1": 180, "symmetry": "Au (∥ b)", "relative_intensity": 0, "raman_active": false, "kinetic_energy": "O 66%, Na 15%"}, {"frequency_cm-1": 185, "symmetry": "Ag", "relative_intensity": null, "raman_active": true, "kinetic_energy": "Na 52%, O 32%"}, {"frequency_cm-1": 196, "symmetry": "Bu (⊥ b)", "relative_intensity": 10, "raman_active": false, "kinetic_energy": "Na 58%, O 36%"}, {"frequency_cm-1": 200, "symmetry": "Ag", "relative_intensity": null, "raman_active": true, "kinetic_energy": "O 49%, Na 42%"}, {"frequency_cm-1": 205, "symmetry": "Bu (⊥ b)", "relative_intensity": 4, "raman_active": false, "kinetic_energy": "Na 80%"}, {"frequency_cm-1": 208, "symmetry": "Bg", "relative_intensity": null, "raman_active": true, "kinetic_energy": "O 79%"}, {"frequency_cm-1": 214, "symmetry": "Au (∥ b)", "relative_intensity": 0, "raman_active": false, "kinetic_energy": "O 70%, Na 25%"}, {"frequency_cm-1": 219, "symmetry": "Ag", "relative_intensity": null, "raman_active": true, "kinetic_energy": "O 55%, Na 35%"}, {"frequency_cm-1": 225, "symmetry": "Bg", "relative_intensity": null, "raman_active": true, "kinetic_energy": "O 82%", "motion": "turns CO₃ groups"}, {"frequency_cm-1": 236, "symmetry": "Bu (⊥ b)", "relative_intensity": 0, "raman_active": false, "kinetic_energy": "O 72%, Na 20%", "motion": "turns PO₄ groups"}, {"frequency_cm-1": 237, "symmetry": "Au (∥ b)", "relative_intensity": 5, "raman_active": false, "kinetic_energy": "O 72%, Na 25%"}, {"frequency_cm-1": 240, "symmetry": "Bu (⊥ b)", "relative_intensity": 1, "raman_active": false, "kinetic_energy": "O 46%, Na 37%"}, {"frequency_cm-1": 249, "symmetry": "Bg", "relative_intensity": null, "raman_active": true, "kinetic_energy": "O 57%, P 17%"}, {"frequency_cm-1": 258, "symmetry": "Au (∥ b)", "relative_intensity": 2, "raman_active": false, "kinetic_energy": "O 91%", "motion": "turns PO₄ groups"}, {"frequency_cm-1": 265, "symmetry": "Ag", "relative_intensity": null, "raman_active": true, "kinetic_energy": "O 56%, Na 26%"}, {"frequency_cm-1": 273, "symmetry": "Bu (⊥ b)", "relative_intensity": 3, "raman_active": false, "kinetic_energy": "Na 47%, O 42%"}, {"frequency_cm-1": 277, "symmetry": "Ag", "relative_intensity": null, "raman_active": true, "kinetic_energy": "Na 80%, O 16%"}, {"frequency_cm-1": 279, "symmetry": "Bg", "relative_intensity": null, "raman_active": true, "kinetic_energy": "Na 60%, O 38%"}, {"frequency_cm-1": 287, "symmetry": "Ag", "relative_intensity": null, "raman_active": true, "kinetic_energy": "Na 54%, O 31%"}, {"frequency_cm-1": 289, "symmetry": "Au (∥ b)", "relative_intensity": 8, "raman_active": false, "kinetic_energy": "O 55%, Na 39%"}, {"frequency_cm-1": 298, "symmetry": "Bu (⊥ b)", "relative_intensity": 14, "raman_active": false, "kinetic_energy": "Na 72%, O 25%"}, {"frequency_cm-1": 334, "symmetry": "Ag", "relative_intensity": null, "raman_active": true, "kinetic_energy": "Mg 73%, O 21%"}, {"frequency_cm-1": 337, "symmetry": "Au (∥ b)", "relative_intensity": 32, "raman_active": false, "kinetic_energy": "Mg 67%, O 31%", "motion": "stretches Mg–O"}, {"frequency_cm-1": 341, "symmetry": "Bg", "relative_intensity": null, "raman_active": true, "kinetic_energy": "Mg 63%, O 33%", "motion": "stretches Mg–O"}, {"frequency_cm-1": 347, "symmetry": "Bu (⊥ b)", "relative_intensity": 18, "raman_active": false, "kinetic_energy": "Mg 80%, O 15%", "motion": "stretches Mg–O"}, {"frequency_cm-1": 373, "symmetry": "Ag", "relative_intensity": null, "raman_active": true, "kinetic_energy": "Mg 65%, O 32%", "motion": "stretches Mg–O"}, {"frequency_cm-1": 378, "symmetry": "Bu (⊥ b)", "relative_intensity": 32, "raman_active": false, "kinetic_energy": "Mg 73%, O 21%", "motion": "stretches Mg–O"}, {"frequency_cm-1": 405, "symmetry": "Au (∥ b)", "relative_intensity": 1, "raman_active": false, "kinetic_energy": "O 97%", "motion": "bends PO₄ groups"}, {"frequency_cm-1": 426, "symmetry": "Bg", "relative_intensity": null, "raman_active": true, "kinetic_energy": "O 98%", "motion": "bends PO₄ groups"}, {"frequency_cm-1": 478, "symmetry": "Bu (⊥ b)", "relative_intensity": 3, "raman_active": false, "kinetic_energy": "O 96%", "motion": "bends PO₄ groups"}, {"frequency_cm-1": 487, "symmetry": "Ag", "relative_intensity": null, "raman_active": true, "kinetic_energy": "O 86%", "motion": "bends PO₄ groups"}, {"frequency_cm-1": 544, "symmetry": "Au (∥ b)", "relative_intensity": 8, "raman_active": false, "kinetic_energy": "O 70%, P 28%", "motion": "bends PO₄ groups"}, {"frequency_cm-1": 575, "symmetry": "Bu (⊥ b)", "relative_intensity": 8, "raman_active": false, "kinetic_energy": "O 69%, P 28%", "motion": "bends PO₄ groups"}, {"frequency_cm-1": 583, "symmetry": "Bg", "relative_intensity": null, "raman_active": true, "kinetic_energy": "O 78%, P 19%", "motion": "bends PO₄ groups"}, {"frequency_cm-1": 587, "symmetry": "Ag", "relative_intensity": null, "raman_active": true, "kinetic_energy": "O 69%, P 26%", "motion": "bends PO₄ groups"}, {"frequency_cm-1": 624, "symmetry": "Bu (⊥ b)", "relative_intensity": 15, "raman_active": false, "kinetic_energy": "O 75%, P 23%", "motion": "bends PO₄ groups"}, {"frequency_cm-1": 626, "symmetry": "Ag", "relative_intensity": null, "raman_active": true, "kinetic_energy": "O 75%, P 22%", "motion": "bends PO₄ groups"}, {"frequency_cm-1": 690, "symmetry": "Bu (⊥ b)", "relative_intensity": 0, "raman_active": false, "kinetic_energy": "O 93%", "motion": "bends CO₃ groups"}, {"frequency_cm-1": 693, "symmetry": "Ag", "relative_intensity": null, "raman_active": true, "kinetic_energy": "O 93%", "motion": "bends CO₃ groups"}, {"frequency_cm-1": 728, "symmetry": "Bu (⊥ b)", "relative_intensity": 2, "raman_active": false, "kinetic_energy": "O 92%", "motion": "bends CO₃ groups"}, {"frequency_cm-1": 732, "symmetry": "Ag", "relative_intensity": null, "raman_active": true, "kinetic_energy": "O 93%", "motion": "bends CO₃ groups"}, {"frequency_cm-1": 858, "symmetry": "Au (∥ b)", "relative_intensity": 7, "raman_active": false, "kinetic_energy": "C 79%, O 21%", "motion": "bends CO₃ groups"}, {"frequency_cm-1": 864, "symmetry": "Bg", "relative_intensity": null, "raman_active": true, "kinetic_energy": "C 78%, O 22%", "motion": "bends CO₃ groups"}, {"frequency_cm-1": 962, "symmetry": "Bu (⊥ b)", "relative_intensity": 1, "raman_active": false, "kinetic_energy": "O 98%", "motion": "stretches P–O symmetrically"}, {"frequency_cm-1": 963, "symmetry": "Ag", "relative_intensity": null, "raman_active": true, "kinetic_energy": "O 96%", "motion": "stretches P–O"}, {"frequency_cm-1": 1028, "symmetry": "Ag", "relative_intensity": null, "raman_active": true, "kinetic_energy": "O 61%, P 39%", "motion": "stretches P–O antisymmetrically"}, {"frequency_cm-1": 1029, "symmetry": "Bu (⊥ b)", "relative_intensity": 74, "raman_active": false, "kinetic_energy": "O 60%, P 40%", "motion": "stretches P–O antisymmetrically"}, {"frequency_cm-1": 1039, "symmetry": "Au (∥ b)", "relative_intensity": 76, "raman_active": false, "kinetic_energy": "O 58%, P 42%", "motion": "stretches P–O antisymmetrically"}, {"frequency_cm-1": 1047, "symmetry": "Bg", "relative_intensity": null, "raman_active": true, "kinetic_energy": "O 57%, P 42%", "motion": "stretches P–O antisymmetrically"}, {"frequency_cm-1": 1066, "symmetry": "Ag", "relative_intensity": null, "raman_active": true, "kinetic_energy": "O 60%, P 40%", "motion": "stretches P–O antisymmetrically"}, {"frequency_cm-1": 1087, "symmetry": "Bu (⊥ b)", "relative_intensity": 2, "raman_active": false, "kinetic_energy": "O 99%", "motion": "stretches C–O symmetrically"}, {"frequency_cm-1": 1089, "symmetry": "Ag", "relative_intensity": null, "raman_active": true, "kinetic_energy": "O 98%", "motion": "stretches C–O symmetrically"}, {"frequency_cm-1": 1113, "symmetry": "Bu (⊥ b)", "relative_intensity": 93, "raman_active": false, "kinetic_energy": "O 59%, P 40%", "motion": "stretches P–O antisymmetrically"}, {"frequency_cm-1": 1427, "symmetry": "Bu (⊥ b)", "relative_intensity": 100, "raman_active": false, "kinetic_energy": "C 73%, O 27%", "motion": "stretches C–O antisymmetrically"}, {"frequency_cm-1": 1440, "symmetry": "Ag", "relative_intensity": null, "raman_active": true, "kinetic_energy": "C 73%, O 27%", "motion": "stretches C–O antisymmetrically"}, {"frequency_cm-1": 1481, "symmetry": "Ag", "relative_intensity": null, "raman_active": true, "kinetic_energy": "C 73%, O 27%", "motion": "stretches C–O antisymmetrically"}, {"frequency_cm-1": 1543, "symmetry": "Bu (⊥ b)", "relative_intensity": 99, "raman_active": false, "kinetic_energy": "C 71%, O 28%", "motion": "stretches C–O antisymmetrically"}]}, "ground_state": {"method": "r²SCAN", "program": "dft", "energy_above_hull_meV_per_atom": 0, "magnetic_order": "none"}, "notes_on_the_results": {"notes": ["The second strongest line, at 1543 cm⁻¹, is 99% as strong as the strongest, so a small error could make them change places.", "The Born charges, as means over directions and each element's atoms, are 1.09 for Na, 2.10 for Mg, 1.98 for C, 3.16 for P and −1.50 for O. A line's dipole needn't follow from the mean Born charges, since their principal values run from 0.25 to 3.03 for C and from −2.39 to −0.72 for O.", "The remaining notes are on the crystal's structure and ground state.", "Learned potentials relaxed some other structures of this formula and put them higher, and DFT didn't calculate them, so one may still be lower."]}, "run_times": {"this_property": ["r²SCAN DFPT Γ-point phonons, permittivity and Born charges with their ground state (26 atoms, 36 k-points, further k-points of its own for the field's response): 62 s on 16 vCPUs (AMD EPYC)."]}}